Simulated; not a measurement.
{"formula": "Ca3Al2P4", "space_group": "C2/c", "property": "phonon spectrum", "method": {"name": "harmonic phonons by finite displacements in r²SCAN", "program": "The DFT code for the forces and phonopy 4.13 for the interpolation, with our own scripts for the force constants and sums", "known_error": "In our tests of r²SCAN on insulators without moments, the highest optical frequency at Γ, without any longitudinal shift, was typically 1.3% from the measured one (91 crystals) and the entropy at 298 K 1.2% (62), with nine in ten within about 6 and 4%, but one soft polar mode was 30% too low."}, "notes": ["The force constants are from frozen waves at 6 distinct wavevectors, on a superlattice that is at least 12 Å across.", "The LO–TO splitting is from Born charges and ε∞ found by perturbation theory with r²SCAN.", "The optical frequencies at Γ are without the shift of the longitudinal modes.", "The sums over the modes are given whether or not the crystal survives to each temperature, and leave out anharmonicity and thermal expansion.", "An instability between the calculated wavevectors could be missed, as could a weak one to a uniform strain.", "The Debye temperature is that of a Debye spectrum with the same mean frequency, and can lie far from the usual one, which rests on the sound waves.", "The dispersion's lines are in the reciprocal axes of the conventional cell, and run from Γ up to the wave that doubles the primitive cell. A point with * is interpolated, which is least sure for the lowest branches, and can make a real mode imaginary. At ζ = 0 the longitudinal modes have their shift for that direction.", "Wavevectors q are in the reciprocal axes of the conventional cell.", "The remaining notes are on the crystal's structure and ground state.", "The gap in r²SCAN is typically 20 to 30% too narrow, by our tests."], "structure": {"cell": {"a": 12.631, "b": 9.821, "c": 6.46, "beta": 90.39}, "sites": [["Ca", "4e", 0, 0.0986, 0.25], ["Ca", "8f", 0.1206, 0.3708, 0.972], ["Al", "8f", 0.2037, 0.124, 0.5892], ["P", "8f", 0.1136, 0.3281, 0.4765], ["P", "8f", 0.1558, 0.0859, 0.9359]], "relaxed_in": "r²SCAN", "starting_structure": "a calculated one from the Materials Project"}, "values": {"has_imaginary_modes": false, "highest_frequency_cm-1": 456, "optical_frequencies_at_gamma_cm-1": [82, 95, 102, 107, 122, 129, 133, 144, 146, 147, 150, 154, 157, 165, 168, 175, 177, 181, 184, 189, 194, 203, 204, 210, 219, 226, 236, 236, 237, 246, 248, 251, 263, 270, 285, 311, 317, 322, 327, 335, 343, 373, 374, 390, 392, 403, 409, 410, 416, 423, 436], "highest_longitudinal_frequency_at_gamma_cm-1": 456, "frequencies_at_zone_boundary_cm-1": {"q = (1/2, 1/2, 0)": [69, 72, 84, 86, 90, 105, 109, 118, 132, 135, 140, 142, 156, 157, 160, 163, 168, 169, 172, 172, 178, 182, 190, 190, 204, 205, 209, 212, 214, 228, 234, 239, 246, 248, 257, 266, 271, 289, 320, 324, 324, 326, 335, 336, 377, 383, 394, 396, 406, 407, 416, 423, 433, 454], "q = (1, 0, 0)": [73, 79, 86, 86, 102, 106, 111, 115, 118, 124, 143, 145, 149, 150, 155, 157, 165, 167, 174, 182, 186, 191, 196, 204, 209, 210, 215, 216, 217, 218, 230, 238, 245, 256, 264, 264, 269, 282, 309, 311, 319, 326, 343, 344, 384, 385, 387, 391, 410, 410, 411, 413, 435, 445], "q = (1/2, 1/2, 1/2)": [82, 84, 97, 98, 106, 106, 115, 123, 133, 139, 142, 142, 152, 156, 160, 165, 167, 170, 177, 180, 181, 186, 192, 195, 202, 203, 212, 218, 220, 220, 225, 242, 246, 248, 254, 256, 274, 275, 314, 319, 323, 325, 337, 341, 377, 390, 398, 402, 404, 406, 418, 429, 436, 443], "q = (1, 0, 1/2)": [82, 82, 103, 103, 118, 118, 124, 124, 133, 133, 140, 140, 144, 144, 152, 152, 166, 166, 178, 178, 183, 183, 200, 200, 211, 211, 212, 212, 223, 223, 245, 245, 246, 246, 256, 256, 269, 269, 317, 317, 323, 323, 336, 336, 381, 381, 404, 404, 410, 410, 418, 418, 434, 434], "q = (0, 0, 1/2)": [85, 85, 88, 88, 95, 95, 115, 115, 125, 125, 139, 139, 151, 151, 163, 163, 175, 175, 177, 177, 180, 180, 193, 193, 202, 202, 214, 214, 216, 216, 242, 242, 244, 244, 268, 268, 280, 280, 315, 315, 323, 323, 340, 340, 383, 383, 386, 386, 415, 415, 421, 421, 441, 441]}, "dispersion_cm-1": {"(ζ, 0, 0)": {"ζ = 0": [0, 0, 0, 82, 95, 102, 107, 122, 130, 133, 144, 146, 147, 150, 154, 157, 167, 168, 175, 178, 181, 184, 189, 194, 203, 204, 210, 226, 230, 236, 237, 238, 246, 248, 263, 270, 284, 285, 311, 317, 323, 327, 335, 343, 373, 374, 392, 403, 406, 409, 416, 423, 436, 441], "ζ = 1/2*": [50, 52, 77, 88, 95, 102, 107, 117, 125, 127, 137, 139, 140, 149, 157, 158, 168, 171, 176, 178, 184, 190, 194, 195, 202, 211, 214, 220, 225, 230, 236, 238, 247, 256, 263, 264, 271, 283, 310, 315, 320, 326, 340, 344, 377, 378, 389, 401, 406, 409, 411, 420, 438, 441], "ζ = 1": [73, 79, 86, 86, 102, 106, 111, 115, 118, 124, 143, 145, 149, 150, 155, 157, 165, 167, 174, 182, 186, 191, 196, 204, 209, 210, 215, 216, 217, 218, 230, 238, 245, 256, 264, 264, 269, 282, 309, 311, 319, 326, 343, 344, 384, 385, 387, 391, 410, 410, 411, 413, 435, 445]}, "(0, ζ, 0)": {"ζ = 0": [0, 0, 0, 82, 95, 102, 107, 122, 129, 133, 144, 146, 147, 150, 154, 158, 165, 168, 175, 177, 181, 184, 189, 199, 203, 204, 210, 219, 226, 237, 237, 246, 247, 248, 251, 270, 271, 285, 317, 322, 327, 328, 335, 343, 373, 377, 390, 392, 409, 410, 416, 423, 436, 455], "ζ = 1/2*": [53, 70, 81, 86, 106, 108, 113, 121, 128, 131, 140, 141, 149, 158, 161, 166, 167, 168, 173, 176, 182, 189, 192, 194, 198, 199, 204, 209, 214, 227, 235, 240, 244, 246, 255, 269, 271, 289, 321, 321, 324, 326, 334, 341, 379, 381, 394, 400, 406, 409, 411, 425, 428, 455], "ζ = 1": [73, 79, 86, 86, 102, 106, 111, 115, 118, 124, 143, 145, 149, 150, 155, 157, 165, 167, 174, 182, 186, 191, 196, 204, 209, 210, 215, 216, 217, 218, 230, 238, 245, 256, 264, 264, 269, 282, 309, 311, 319, 326, 343, 344, 384, 385, 387, 391, 410, 410, 411, 413, 435, 445]}, "(0, 0, ζ)": {"ζ = 0": [0, 0, 0, 82, 102, 107, 122, 122, 132, 133, 144, 146, 147, 150, 154, 157, 166, 168, 175, 181, 184, 189, 194, 196, 204, 205, 210, 219, 226, 236, 237, 237, 246, 248, 257, 263, 270, 285, 311, 317, 326, 327, 335, 343, 374, 377, 390, 392, 403, 409, 416, 423, 436, 447], "ζ = 1/4*": [48, 48, 74, 88, 98, 107, 117, 118, 126, 133, 137, 140, 150, 151, 159, 160, 166, 168, 175, 178, 181, 185, 192, 196, 204, 210, 210, 217, 224, 227, 239, 240, 250, 253, 259, 260, 272, 281, 314, 320, 323, 326, 337, 341, 378, 379, 389, 389, 410, 411, 416, 424, 438, 445], "ζ = 1/2": [85, 85, 88, 88, 95, 95, 115, 115, 125, 125, 139, 139, 151, 151, 163, 163, 175, 175, 177, 177, 180, 180, 193, 193, 202, 202, 214, 214, 216, 216, 242, 242, 244, 244, 268, 268, 280, 280, 315, 315, 323, 323, 340, 340, 383, 383, 386, 386, 415, 415, 421, 421, 441, 441]}}, "density_of_states": {"bin_width_cm-1": 25, "percent_of_modes": [0, 0, 2, 6, 8, 8, 11, 10, 10, 7, 7, 2, 6, 5, 0, 7, 8, 4, 0]}, "mean_frequency_cm-1": 236, "mean_frequency_by_element_cm-1": {"Ca": 167, "Al": 301, "P": 255}, "debye_temperature_of_the_mean_frequency_K": 453, "widest_gap_cm-1": 29, "branch_groups": [{"branches": 38, "range_cm-1": [0, 289], "kinetic_energy_percent": {"Ca": 46, "P": 40, "Al": 14}}, {"branches": 6, "range_cm-1": [309, 344], "kinetic_energy_percent": {"P": 73, "Al": 22}}, {"branches": 10, "range_cm-1": [373, 456], "kinetic_energy_percent": {"Al": 53, "P": 45}}], "zero_point_energy_meV_per_atom": 43.9, "vibrational_free_energy_meV_per_atom": {"50 K": 44, "100 K": 42, "200 K": 29, "298 K": 6, "600 K": -103, "1000 K": -307}, "vibrational_entropy_J_per_K_mol_atoms": {"50 K": 1.6, "100 K": 6.8, "200 K": 17.7, "298 K": 26.0, "600 K": 42.4, "1000 K": 54.8}, "isochoric_heat_capacity_J_per_K_mol_atoms": {"50 K": 4.0, "100 K": 11.6, "200 K": 19.4, "298 K": 22.1, "600 K": 24.2, "1000 K": 24.7}, "isochoric_specific_heat_at_298_K_J_per_g_K": 0.667, "mean_on_site_force_constant_N_per_m": {"Ca": 75, "Al": 164, "P": 138}, "rms_displacement_along_one_axis_at_298_K_Å": {"Ca": 0.105, "Al": 0.084, "P": 0.087}, "rms_displacement_along_one_axis_at_0_K_Å": {"Ca": 0.054, "Al": 0.051, "P": 0.051}, "rms_displacement_by_axis_at_298_K_Å": {"Ca": {"a": 0.094, "b": 0.091, "c": 0.126}, "Al": {"a": 0.085, "b": 0.081, "c": 0.086}, "P": {"a": 0.084, "b": 0.079, "c": 0.097}}}, "ground_state": {"method": "r²SCAN", "program": "dft", "energy_above_hull_meV_per_atom": 0, "magnetic_order": "none"}, "notes_on_the_results": {"notes": ["The zone's boundary is listed only where a wave doubles the cell. The softest mode there has 46% of its kinetic energy on Ca, 38% on P and 16% on Al, and moves the atoms mostly along c."]}, "run_times": {"this_property": ["r²SCAN single point (18 atoms, 64 k-points): 32 s on 4 vCPUs (AMD EPYC).", "r²SCAN single point, 124 runs: from 9 s (18 atoms, 64 k-points) to 56 s (36 atoms, 32 k-points) on 16 vCPUs, summing to 47 min.", "r²SCAN DFPT permittivity and Born charges with their ground state (18 atoms, 48 k-points, further k-points of its own for the field's response): 70 s on 16 vCPUs (AMD EPYC).", "phonopy, phonon spectrum and thermal properties from given force constants (18 atoms): 5 s on 4 vCPUs (AMD EPYC).", "phonopy, phonon density of states from given force constants (18 atoms): 3 s on 4 vCPUs (AMD EPYC).", "phonopy, phonon dispersion from given force constants (18 atoms): 2 s on 4 vCPUs (AMD EPYC).", "Together these used 13 vCPU-hours."]}}